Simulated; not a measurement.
{"formula": "Ni2CuSb", "space_group": "Fm-3m", "property": "Bader charges", "method": {"name": "r²SCAN, with Bader's analysis of the density", "program": "our DFT code", "known_error": "In our tests on over 100 crystals, our DFT code's and VASP's mean charges of an element differed by 0.01 e in the median, and by about 0.3 e at most, in perchlorates, where our DFT code's match a calculation with all the electrons."}, "notes": ["A Bader charge is not an oxidation state: in a salt it's usually smaller, and in an alloy it also counts how the atoms share the space.", "Our own script averages the atoms' charges, and gives any maximum of the density on a bond between two like atoms of a non-metal or metalloid to those atoms.", "Electrons between the atoms, as in an electride, count as an atom's unless the density has a maximum there.", "The values leave out spin–orbit coupling."], "values": {"mean_charges_e": {"Ni": -0.14, "Cu": 0.1, "Sb": 0.17}, "mean_basin_volumes_Å3": {"Ni": 11.6, "Cu": 11.3, "Sb": 17.4}}, "structure": {"cell": {"a": 5.924}, "sites": [["Ni", "8c", 0.25, 0.25, 0.25], ["Cu", "4a", 0, 0, 0], ["Sb", "4b", 0.5, 0.5, 0.5]], "relaxed_in": "r²SCAN", "starting_structure": "a calculated one from the Materials Project"}, "ground_state": {"method": "r²SCAN", "program": "our DFT code", "energy_above_hull_meV_per_atom": 67, "magnetic_order": "none"}, "run_times": {"this_property": ["Our DFT code, r²SCAN single point with Bader charges (4 atoms, 16×16×16 k-mesh): 9 s on 4 vCPUs (AMD EPYC)."]}}